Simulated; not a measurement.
{"formula": "Zn3In2Te6", "space_group": "R3", "property": "Raman spectrum", "method": {"name": "harmonic modes at Γ, from force constants by displacements in r²SCAN+rVV10, and Born charges and Raman tensors by perturbation theory in r²SCAN, with Placzek's formula for a powder's areas at 532 nm and 300 K, off resonance", "program": "The DFT code, with our own scripts for the modes, their symmetries and their areas", "known_error": "In our tests on 40 insulators, half of 110 measured Raman lines were met within 1.4%, and nine in ten within 7%; the line of largest area was the one that is measured strongest in 8 of 10 crystals (whose spectra we took from memory), and no efficiency was set against a measured one."}, "notes": ["Strongest means of largest area. Widths aren't calculated, and a narrow line may stand taller.", "Only a few kinds of bond are examined in naming a mode's motion, so it may also stretch others.", "Stability away from Γ wasn't calculated.", "The values leave out spin–orbit coupling.", "The remaining notes are on the crystal's structure and ground state.", "The gap in r²SCAN+rVV10 is typically 20 to 30% too narrow, by our tests.", "With spin–orbit coupling a gap in r²SCAN+rVV10 is usually too narrow, so it needn't be nearer the real one than the gap without."], "caution": "Some of these results are doubtful; see the notes after them.", "structure": {"cell": {"a": 7.488, "c": 21.419}, "sites": [["Zn", "9b", 0.0026, 0.3141, 0], ["In", "3a", 0, 0, 0.1635], ["In", "3a", 0, 0, 0.4965], ["Te", "3a", 0, 0, 0.2959], ["Te", "3a", 0, 0, 0.6279], ["Te", "3a", 0, 0, 0.949], ["Te", "9b", 0.0006, 0.296, 0.7892]], "relaxed_in": "r²SCAN+rVV10", "starting_structure": "a calculated one, made by putting other elements into a structure from the Materials Project or the Crystallography Open Database and relaxing it with the learned potential PET-OMat"}, "values": {"lines_allowed_by_symmetry": 20, "strongest_line_cm-1": 103, "strongest_line_percent_of_area": 37, "strongest_line_efficiency_1e-9_per_cm_per_sr": 7700, "total_efficiency_1e-9_per_cm_per_sr": 21000, "lines": [{"frequency_cm-1": 36, "symmetry": "E", "area_percent_of_strongest": null, "kinetic_energy_and_motion": "Te 60%, In 21%, Zn 19%"}, {"frequency_cm-1": 49, "symmetry": "A", "area_percent_of_strongest": null, "kinetic_energy_and_motion": "Te 47%, In 44%"}, {"frequency_cm-1": 52, "symmetry": "E", "area_percent_of_strongest": 4, "kinetic_energy_and_motion": "Te 61%, Zn 33%"}, {"frequency_cm-1": 57, "symmetry": "A", "area_percent_of_strongest": 44, "kinetic_energy_and_motion": "Te 69%, In 19%"}, {"frequency_cm-1": 67, "symmetry": "E", "area_percent_of_strongest": 25, "kinetic_energy_and_motion": "Te 57%, In 34%"}, {"frequency_cm-1": 76, "symmetry": "E", "area_percent_of_strongest": 2, "kinetic_energy_and_motion": "Te 46%, Zn 46%"}, {"frequency_cm-1": 103, "symmetry": "A", "area_percent_of_strongest": 100, "kinetic_energy_and_motion": "Te 87%"}, {"frequency_cm-1": 124, "symmetry": "E", "area_percent_of_strongest": 2, "kinetic_energy_and_motion": "Te 95%"}, {"frequency_cm-1": 131, "symmetry": "A", "area_percent_of_strongest": "<1", "kinetic_energy_and_motion": "Te 51%, Zn 47%"}, {"frequency_cm-1": 133, "symmetry": "A", "area_percent_of_strongest": 53, "kinetic_energy_and_motion": "Te 90%"}, {"frequency_cm-1": 140, "symmetry": "A", "area_percent_of_strongest": 9, "kinetic_energy_and_motion": "Te 56%, Zn 43%; stretches Zn–Te"}, {"frequency_cm-1": 144, "symmetry": "E", "area_percent_of_strongest": "<1", "kinetic_energy_and_motion": "Te 50%, Zn 49%; stretches Zn–Te"}, {"frequency_cm-1": 157, "symmetry": "A", "area_percent_of_strongest": "<1", "kinetic_energy_and_motion": "Zn 48%, Te 40%; stretches Zn–Te"}, {"frequency_cm-1": 162, "symmetry": "A", "area_percent_of_strongest": 4, "kinetic_energy_and_motion": "In 40%, Te 32%, Zn 28%"}, {"frequency_cm-1": 162, "symmetry": "E", "area_percent_of_strongest": 2, "kinetic_energy_and_motion": "Zn 55%, Te 44%; stretches Zn–Te"}, {"frequency_cm-1": 167, "symmetry": "A", "area_percent_of_strongest": 3, "kinetic_energy_and_motion": "In 51%, Te 45%"}, {"frequency_cm-1": 169, "symmetry": "E", "area_percent_of_strongest": 2, "kinetic_energy_and_motion": "In 56%, Te 42%"}, {"frequency_cm-1": 176, "symmetry": "E", "area_percent_of_strongest": 11, "kinetic_energy_and_motion": "In 51%, Te 48%"}, {"frequency_cm-1": 200, "symmetry": "E", "area_percent_of_strongest": 1, "kinetic_energy_and_motion": "Zn 66%, Te 33%; stretches Zn–Te"}, {"frequency_cm-1": 200, "symmetry": "A", "area_percent_of_strongest": 4, "kinetic_energy_and_motion": "Zn 81%, Te 18%; stretches Zn–Te"}], "optical_modes_by_where_symmetry_allows_them": {"Raman and infrared": "10A + 10E"}, "mean_electronic_permittivity": 8.37}, "ground_state": {"method": "r²SCAN+rVV10", "program": "dft", "energy_above_hull_meV_per_atom": 19, "magnetic_order": "none"}, "notes_on_the_results": {"notes": ["Its lines under 50 cm⁻¹ aren't counted among the strongest, in the shares or in the efficiencies. They lie close to the laser's own line, and their areas go nearly as the inverse square of an unsure frequency. As calculated, and in percent of the strongest line above 50 cm⁻¹, those areas are 3 at 36 and 7 at 49 cm⁻¹.", "In the vibration at 103 cm⁻¹, with the largest move of an atom taken as 0.1 Å, the first-order changes of length include +0.02 to +0.03 Å for Zn–Te (2.58 to 2.72 Å long) and +0.01 to +0.04 Å for In–Te (2.79 to 2.84 Å long, and changing most at 2.84).", "For the three strongest lines above 50 cm⁻¹, the sites with at least 15% of the kinetic energy are: Te4 (61%) and Te3 (26%) in the A line at 103 cm⁻¹; Te4 (61%) and Te1 (21%) in the A line at 133 cm⁻¹; Te3 (34%), Te4 (21%) and In2 (16%) in the A line at 57 cm⁻¹. An element's sites are numbered in the structure's order.", "With a least direct gap of only 1.21 eV in r²SCAN+rVV10, the Raman strengths are rough, and in our test a gap of 1.2 eV gave ZnO the wrong strongest line. They grow fast as a gap narrows, so any error in the gap shows in them, and a laser of 2.33 eV that is near the real gap, or above it, gives other strengths, by resonance.", "Polar modes are given at their transverse frequencies, with only the Raman area that is scattered within about 15 cm⁻¹ of those. Their longitudinal and oblique waves scatter at other frequencies, up to 206 cm⁻¹, and are left out of the lines, the total and the shares."]}, "run_times": {"this_property": ["r²SCAN+rVV10 finite-difference Γ-point phonons with their ground state (11 atoms, 81 k-points): 8.0 min on 4 vCPUs (Intel Xeon 6975P-C).", "r²SCAN DFPT permittivity and Born charges with their ground state (11 atoms, 81 k-points, 576-point k-mesh for the density and further k-points of its own for the field's response): 2.2 min on 16 vCPUs (Intel Xeon).", "r²SCAN DFPT Raman tensors and χ⁽²⁾ with their ground state (11 atoms, 3×3×3 k-mesh, 7×7×7 k-mesh for the density and further k-points of its own for the field's response): 28 min on 16 vCPUs (Intel Xeon).", "Together these used 8.5 vCPU-hours."]}}